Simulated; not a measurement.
{"material": "Im-3m Fe(100) on Ccce AuSn₄(010)", "family": "joints between two conductors", "design": {"substrate": "AuSn4", "film": "Fe", "fit": 1}, "method": "One abrupt interface between two stoichiometric slabs in vacuum, at 0 K, with the film strained to the substrate. Indices are on the axes of each space group's standard setting. Each crystal was relaxed beforehand in r²SCAN+rVV10 in VASP. The learned potential PET-MAD ranked its faces and endings, and with D3 chose the arrangement, and but for magnetic metals and some other magnets set the film's thinning and inner displacements and each slab's far face, which DFT holds as they are. r²SCAN+rVV10 in our DFT code (PAW, 480 eV, dipole correction) relaxed up to 6 Å on each side of the interface, and the same atoms of each slab alone, for up to three pairs of endings. The values are those of the pair with the highest work of separation less the cost of its two cuts, which is the potential's less what the bare slabs gain in DFT.", "check_against_measurements": {"summary": "The works were compared with published values for 30 pairs. The 6 pairs of solid elements, whose values rest on estimated surface energies, were 0.27 J/m² off (root mean square), but the 24 of a metal on a carbide, nitride or boride, mostly measured as liquid drops and then raised by 28% (the median by which the solid metals' calculated surface energies exceed their liquids' measured surface tensions), were 1.3 J/m² too high on average, and their differences hardly beat predicting none (1.15 against 1.26 J/m²). The work functions of 41 faces, nearly all of elements, were 0.31 eV off, and 0.11 eV too low on average. Works between other compounds, and the distance, are unchecked. About a fifth of the library was added after this comparison: most of its magnets, ordered alloys and semimetals, every crystal of over 24 atoms, and those with Pr, Nd or a noble gas.", "properties": {"work of separation": {"bar": "missed, with an error in a change of 1.18 J/m², against a bar of 0.45 and 1.44 for predicting no change", "least_change_taken_as_resolved": "1.45 J/m²"}, "contact potential": {"bar": "missed, with an error in a change of 0.41 eV, against a bar of 0.30 and 0.82 for predicting no change", "least_change_taken_as_resolved": "0.45 eV"}}}, "warnings": ["Nothing tests how far the two crystals would react in time, or whether this interface could be grown. Other faces, endings or oxygen contents can give very different values."], "caution": "Some of these results are doubtful; see the notes after them.", "substrate": {"formula": "AuSn4", "space_group": "Ccce", "lattice_lengths_A": [6.533, 11.803, 6.516], "face": "(010)", "cells_in_the_ending": 1, "outer_planes_before_relaxing": "Au, Sn₄ at 1.5 Å (the cut goes through a plane of Au₂, and leaves it partly filled, with Au)", "on_the_relaxed_bare_face": "each element's outermost atom lies at a depth of 0.0 Å for Au and 0.4 Å for Sn", "bare_work_function_eV": 4.36}, "film": {"formula": "Fe", "space_group": "Im-3m", "lattice_lengths_A": [2.855, 2.855, 2.855], "face": "(100)", "cells_in_the_ending": 1, "outer_planes_before_relaxing": "Fe, Fe at 1.4 Å, Fe at 2.9 Å", "note": "The lattice lengths are the unstrained crystal's, and the bare levels the strained film's.", "bare_work_function_eV": 3.8}, "fit": "5 cells of Fe(100) on 1 of AuSn₄(010), with [012] along [001], in 42.6 Å² and 65 atoms; the film is strained by +2.3% and +2.1% in the plane and −2.4% along its normal", "values": {"work_of_separation_J_per_m2": 2.49, "shortest_distance_across_A": 2.72, "contact_potential_eV": -0.56}, "standard_errors": {}, "definitions": {"work_of_separation_J_per_m2": "The energy to part the interface into two relaxed slabs, with the film still strained.", "shortest_distance_across_A": "The shortest distance between an atom of the substrate and one of the film.", "contact_potential_eV": "The film's work function less the substrate's, on the bare faces that join."}, "search": ["the learned potential PET-MAD, with D3's dispersion, relaxed 32 placings, and has a work of separation of 3.95 J/m² for this one", "AuSn₄ ends, before relaxing and in one cell of its face, in Au, Sn₄ at 1.5 Å (the cut goes through a plane of Au₂, and leaves it partly filled, with Au)", "the potential has no spin, and was given Cr in place of Fe", "in the search, ferromagnetic Fe kept its bulk's structure throughout"], "other_endings": [], "bonding": "shortest distance across 2.72 Å (Fe–Sn, the film's atom first); contacts within 1.17 times their covalent radii and 0.7 Å of both atoms' shortest: Fe–Sn 39.9 per nm² at 2.72–3.09 Å, Fe–Au 11.7 per nm² at 2.73–3.07 Å", "structure": {"cell_A": [[6.516, 0.0, 0.0], [0.0, 6.533, 0.0], [0.0, 0.0, 35.84]], "symbols": "Au Sn Sn Sn Sn Sn Sn Sn Sn Au Au Sn Sn Sn Sn Sn Sn Sn Sn Au Fe Fe Fe Fe Fe Fe Fe Fe Fe Fe Fe Fe Fe Fe Fe Fe Fe Fe Fe Fe Fe Fe Fe Fe Fe Fe Fe Fe Fe Fe Fe Fe Fe Fe Fe Fe Fe Fe Fe Fe Fe Fe Fe Fe Fe", "substrate_atoms": 20, "positions_from_the_learned_potential_A": [[6.51, 6.52, 6.81], [4.7, 4.67, 7.25], [1.81, 1.85, 7.25], [4.66, 1.82, 7.19], [1.85, 4.7, 7.19], [5.44, 5.46, 10.05], [1.08, 1.08, 10.05], [4.33, 2.19, 10.08], [2.18, 4.35, 10.08], [0.0, 3.27, 11.61], [3.26, 0.0, 11.61], [5.39, 1.13, 13.22], [1.0, 5.54, 13.09], [4.3, 4.29, 13.12], [2.15, 2.16, 13.27], [6.28, 1.62, 16.04], [1.02, 5.4, 16.02], [4.79, 4.2, 16.02], [3.57, 0.39, 16.01], [2.28, 2.88, 16.07], [2.93, 4.86, 29.03], [2.28, 2.9, 27.64], [2.93, 4.86, 26.25], [2.28, 2.9, 24.86], [2.93, 4.86, 23.46], [2.28, 2.9, 22.07], [2.93, 4.86, 20.68], [2.28, 2.9, 19.28], [2.93, 4.86, 17.89], [4.23, 2.24, 29.03], [3.58, 0.28, 27.64], [4.23, 2.24, 26.25], [3.58, 0.28, 24.86], [4.23, 2.24, 23.46], [3.58, 0.28, 22.07], [4.23, 2.24, 20.68], [3.58, 0.28, 19.28], [4.23, 2.24, 17.89], [0.33, 3.55, 29.03], [6.19, 1.59, 27.64], [0.33, 3.55, 26.25], [6.19, 1.59, 24.86], [0.33, 3.55, 23.46], [6.19, 1.59, 22.07], [0.33, 3.55, 20.68], [6.19, 1.59, 19.28], [0.33, 3.55, 17.89], [1.63, 0.94, 29.03], [0.98, 5.51, 27.64], [1.63, 0.94, 26.25], [0.98, 5.51, 24.86], [1.63, 0.94, 23.46], [0.98, 5.51, 22.07], [1.63, 0.94, 20.68], [0.98, 5.51, 19.28], [1.63, 0.94, 17.89], [5.54, 6.16, 29.03], [4.89, 4.2, 27.64], [5.54, 6.16, 26.25], [4.89, 4.2, 24.86], [5.54, 6.16, 23.46], [4.89, 4.2, 22.07], [5.54, 6.16, 20.68], [4.89, 4.2, 19.28], [5.54, 6.16, 17.89]], "relaxed_positions_A": [[6.51, 6.52, 6.81], [4.7, 4.67, 7.25], [1.81, 1.85, 7.25], [4.66, 1.82, 7.19], [1.85, 4.7, 7.19], [5.44, 5.46, 10.05], [1.08, 1.08, 10.05], [4.33, 2.19, 10.08], [2.18, 4.35, 10.08], [0.0, 3.27, 11.61], [3.26, 0.0, 11.61], [5.41, 1.14, 13.16], [1.0, 5.57, 13.05], [4.31, 4.3, 13.06], [2.16, 2.21, 13.3], [6.29, 1.59, 16.01], [1.04, 5.33, 15.99], [4.75, 4.19, 15.99], [3.55, 0.39, 16.16], [2.27, 2.84, 16.18], [2.93, 4.85, 29.0], [2.28, 2.89, 27.61], [2.93, 4.85, 26.22], [2.28, 2.89, 24.82], [2.93, 4.85, 23.43], [2.28, 2.89, 22.05], [2.93, 4.85, 20.65], [2.27, 2.88, 19.25], [2.91, 4.83, 17.95], [4.23, 2.24, 29.0], [3.58, 0.28, 27.61], [4.23, 2.24, 26.22], [3.58, 0.28, 24.82], [4.23, 2.24, 23.43], [3.58, 0.28, 22.05], [4.23, 2.24, 20.65], [3.59, 0.28, 19.24], [4.29, 2.29, 17.95], [0.32, 3.54, 29.0], [6.19, 1.58, 27.61], [0.32, 3.54, 26.22], [6.19, 1.58, 24.82], [0.32, 3.54, 23.43], [6.19, 1.58, 22.05], [0.32, 3.54, 20.65], [6.19, 1.57, 19.25], [0.26, 3.52, 17.9], [1.63, 0.93, 29.0], [0.97, 5.5, 27.61], [1.63, 0.93, 26.22], [0.97, 5.5, 24.82], [1.63, 0.93, 23.43], [0.97, 5.5, 22.05], [1.63, 0.92, 20.65], [0.96, 5.48, 19.26], [1.57, 0.86, 17.96], [5.54, 6.16, 29.0], [4.88, 4.2, 27.61], [5.54, 6.16, 26.22], [4.88, 4.2, 24.82], [5.54, 6.16, 23.43], [4.88, 4.2, 22.05], [5.53, 6.16, 20.65], [4.88, 4.21, 19.26], [5.58, 6.14, 17.87]], "largest_force_eV_per_A": 0.076}, "notes_on_the_results": {"warnings": ["The joined cell has rearranged, moving an atom of Au in AuSn₄ by 1.7 Å, and another search could end elsewhere."]}, "run_times": ["structure search with the learned potential PET-MAD and D3 (65 atoms): 142 s on 16 vCPUs (AMD EPYC).", "r²SCAN+rVV10 relaxation of a slab in our DFT code, 3 runs (20 to 65 atoms): 39 to 867 s each on 16 vCPUs (AMD EPYC).", "r²SCAN+rVV10 single point of a slab in our DFT code, 3 runs (20 to 65 atoms): 35 to 363 s each on 16 vCPUs (AMD EPYC)."]}